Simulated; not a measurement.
{"formula": "C6H6Cl2CuN4", "space_group": "P2_1", "property": "effective masses", "method": {"name": "r²SCAN+rVV10 without spin–orbit coupling or phonons, as the bare bands' conductivity masses, averaged over each edge's carriers at 300 K", "program": "The DFT code and BoltzTraP2 26.3.1"}, "notes": ["A carrier's mass is the harmonic mean over directions.", "The distance to the next band is the least at one k-point, among the states within 0.1 eV of the edge.", "The moments are held in their order, which a real crystal may have lost at 300 K. Another order, even of nearly the same energy, can halve or double a heavy mass.", "Values are capped at 50 mₑ. A heavier mass is only rough, and the interpolation's noise can make it far too light.", "The remaining notes are on the crystal's structure and ground state.", "r²SCAN binds monovalent Cu in halides too weakly against divalent Cu and the metal, by 0.3 to 0.5 eV for each Cu atom in our tests against measurement. So it makes the real CuCl, CuBr and CuI unstable, and halides with less Cu too stable.", "Without a U, the gap in r²SCAN+rVV10 of a compound with moments on an open d shell can be several times too narrow.", "r²SCAN+rVV10 can choose the wrong magnetic order, or give one to a crystal that really has none."], "caution": "Some of these results are doubtful; see the notes after them.", "values": {"electron_mass_mₑ": "over 50", "electron_masses_by_direction_mₑ": {"along b": "over 50", "at 3° from [101]": "over 50", "at 21° from a": "over 50"}, "electron_density_of_states_mass_mₑ": 25, "effective_density_of_conduction_states_at_300_K_per_cm3": 3.1e+21, "distance_to_the_next_conduction_band_of_its_spin_eV": 0.0, "hole_mass_mₑ": 14, "hole_masses_by_direction_mₑ": {"along a": 4.9, "along b": "over 50", "normal to the ab plane": "over 50"}, "hole_density_of_states_mass_mₑ": 11, "effective_density_of_valence_states_at_300_K_per_cm3": 8.8e+20, "distance_to_the_next_valence_band_of_its_spin_eV": 0.0}, "structure": {"cell": {"a": 3.744, "b": 14.715, "c": 7.607, "beta": 93.14}, "sites": [["Cu", "2a", 0.1393, 0.0017, 0.3571], ["C", "2a", -0.0119, 0.1515, 0.6415], ["C", "2a", 0.0667, 0.157, 0.8194], ["C", "2a", 0.2817, 0.3129, 0.3225], ["C", "2a", 0.2809, 0.0297, 0.7197], ["C", "2a", 0.3993, 0.3369, 0.4903], ["C", "2a", 0.4469, 0.9448, 0.6842], ["N", "2a", 0.1236, 0.0721, 0.5809], ["N", "2a", 0.2478, 0.079, 0.8662], ["N", "2a", 0.3824, 0.382, 0.2144], ["N", "2a", 0.4337, 0.9191, 0.5157], ["H", "2a", 0.0048, 0.2082, 0.914], ["H", "2a", 0.1593, 0.6978, 0.4448], ["H", "2a", 0.1368, 0.2541, 0.2726], ["H", "2a", 0.323, 0.3869, 0.0817], ["H", "2a", 0.3524, 0.0638, 0.9896], ["H", "2a", 0.3697, 0.3025, 0.6134], ["Cl", "2a", 0.1283, 0.8992, 0.1354], ["Cl", "2a", 0.2829, 0.5964, 0.7706]], "relaxed_in": "r²SCAN+rVV10", "starting_structure": "a measured one from the Crystallography Open Database"}, "ground_state": {"method": "r²SCAN+rVV10", "program": "dft", "energy_above_hull_meV_per_atom": 180, "magnetic_order": "antiferromagnetic"}, "notes_on_the_results": {"notes": ["Electrons: 100 mₑ along b, 260 at 3° from [101] and 1100 at 21° from a, with a harmonic mean of 200. Their density-of-states mass, with all bands and valleys, is 24.8 mₑ. At the edge's own wavevector, the next band of its spin lies 0.02 eV higher. Among the states within 0.1 eV of the edge, that vertical distance falls to zero.", "Holes: 4.93 mₑ along a, 280 along b and 1300 normal to the ab plane, with a harmonic mean of 14.5. Their density-of-states mass, with all bands and valleys, is 10.7 mₑ. At the edge's own wavevector, the next band of its spin lies 0.01 eV lower. Among the states within 0.1 eV of the edge, that vertical distance falls to zero.", "The gap of these bands, 1.47 eV, is well under HSE06's, 2.87, but HSE06 can overstate the gaps of such compounds, so either may be the nearer.", "The magnetic cell is twice as large as the crystal's primitive cell. That folds the bands, so the next band can be the same one, brought from another wavevector."], "on_the_method": {"known_error": "We have no test on magnets or on bands as narrow as its electrons' and holes', whose masses depend strongly on the functional, and whose real carriers often hop as small polarons."}}, "run_times": {"this_property": ["r²SCAN+rVV10 single point with band energies, 5 runs (76 atoms, 48 k-points, spin-polarised): from 94 s (bands at 1 k-point) to 14 min (bands at 320 k-points) on 16 vCPUs, summing to 31 min.", "BoltzTraP2, band interpolation and Boltzmann transport (76 atoms, 20 bands, 71 irreducible k-points): 4 s on 4 vCPUs (AMD EPYC).", "Together these used 8.4 vCPU-hours."]}}